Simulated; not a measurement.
{"formula": "PtGeS", "space_group": "Pca2_1", "property": "second-order optical susceptibility", "method": {"name": "r²SCAN perturbation theory to third order, for the electrons at low frequency with the ions held", "program": "The DFT code, with our own scripts for the figures over directions", "known_error": "In our tests on CdTe, ZnGeP₂, GaAs and ZnO, whose gaps in r²SCAN are under 1.5 eV, the largest entries were 1.2, 1.2, 1.35 and 3.2 times those measured with infrared light (ZnO's by Zu et al., arXiv:2304.14532), and a smaller entry was far rougher."}, "notes": ["The response has local fields but no excitons, and keeps r²SCAN's own gap, which is about 1.4 eV on its k-mesh, though a mesh can miss the band edges.", "d is half of χ⁽²⁾, in Voigt's notation with x, y and z along a, b and c. Symmetry, and Kleinman's at low frequency, gives the entries that aren't listed, and all change sign in the inverted crystal.", "A powder's d is Kurtz and Perry's root mean square over orientations, which ignores phase matching. The largest d is a size, without its sign.", "The values leave out spin–orbit coupling."], "structure": {"cell": {"a": 5.896, "b": 5.936, "c": 5.868}, "sites": [["Pt", "4a", 0.003, 0.2498, 0], ["Ge", "4a", 0.1132, 0.1317, 0.3864], ["S", "4a", 0.1136, 0.637, 0.1109]], "relaxed_in": "r²SCAN", "starting_structure": "a calculated one from the Materials Project"}, "values": {"powder_d_pm_per_V": 27.8, "largest_d_with_pump_and_harmonic_polarised_alike_pm_per_V": 60.1, "light_polarised_for_that_d": "along c", "d_pm_per_V": {"d33": -60.1, "d31": 21.3, "d32": 21.0}, "refractive_indices_for_light_polarised": {"along a": 3.981, "along b": 3.933, "along c": 4.01}, "miller_ratio_pm_per_V": 0.009}, "ground_state": {"method": "r²SCAN", "program": "dft", "energy_above_hull_meV_per_atom": 0, "magnetic_order": "none"}, "notes_on_the_results": {"notes": ["Miller's ratio is the powder's d over the cube of the mean linear susceptibility. The run bounds its own numerical error at 0.02 pm/V in an entry of d.", "The remaining notes are on the crystal's structure and ground state.", "At its size, the gap in r²SCAN is typically 20 to 40% too narrow, by our tests, and can be under half the real one."]}, "run_times": {"this_property": ["r²SCAN DFPT Raman tensors and χ⁽²⁾ with their ground state (12 atoms, 4×4×4 k-mesh, 8×8×8 k-mesh for the density and further k-points of its own for the field's response): 7.6 min on 16 vCPUs (AMD EPYC)."]}}